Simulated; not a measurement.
{"formula": "AgZn2GaO4", "space_group": "I-42m", "property": "elastic stiffness", "method": {"name": "r²SCAN, from the stresses under strains of about 1% with the atoms relaxed, at 0 K", "program": "dft", "known_error": "In our tests of r²SCAN on semiconductors and insulators without moments, the bulk modulus was typically 6% from the measured one (167 crystals), and the shear modulus 4%, mostly too high (57)."}, "notes": ["The constants are the independent ones, in Voigt's notation, with x along a and y in the plane of a and b.", "The first three moduli are a polycrystal's, as Hill's means of Reuss's and Voigt's bounds, and they give the sound speeds and the Debye temperature. The hydrostatic bulk modulus is a single crystal's, in the limit of zero pressure. The minimum conductivity is Cahill's estimate of what vibrations alone would carry in the same solid fully disordered, at high temperature, and isn't the crystal's.", "An elastically stable crystal can still have unstable vibrations.", "The remaining notes are on the crystal's structure and ground state.", "r²SCAN puts Cu's and Ag's filled d levels too high, so such a compound's gap is typically 0.8 to 1.5 eV too narrow, and can close."], "structure": {"cell": {"a": 4.84, "c": 8.588}, "sites": [["Ag", "2a", 0, 0, 0], ["Zn", "4d", 0, 0.5, 0.25], ["Ga", "2b", 0, 0, 0.5], ["O", "8i", 0.2091, 0.2091, 0.3637]], "relaxed_in": "r²SCAN", "starting_structure": "a calculated one from the Alexandria database"}, "values": {"bulk_modulus_GPa": 136, "shear_modulus_GPa": 27.8, "young_modulus_GPa": 78.1, "poisson_ratio": 0.4, "elastically_stable": true, "elastic_constants_GPa": {"C11": 173, "C12": 136, "C13": 123, "C33": 137, "C44": 33.6, "C66": 53.2}, "density_g_per_cm3": 6.15, "hydrostatic_bulk_modulus_GPa": 133, "bulk_modulus_bounds_GPa": [133, 139], "shear_modulus_bounds_GPa": [24.8, 30.8], "universal_anisotropy_index": 1.2, "bulk_over_shear_modulus": 4.88, "young_moduli_along_x_y_z_GPa": [52.4, 52.4, 38.5], "linear_compressibilities_along_x_y_z_per_TPa": [1.15, 1.15, 5.23], "longitudinal_sound_speed_km_per_s": 5.3, "transverse_sound_speed_km_per_s": 2.13, "mean_sound_speed_km_per_s": 2.41, "debye_temperature_K": 309, "minimum_lattice_thermal_conductivity_W_per_m_K": 0.98}, "ground_state": {"method": "r²SCAN", "program": "dft", "energy_above_hull_meV_per_atom": 79, "magnetic_order": "none"}, "run_times": {"this_property": ["r²SCAN relaxation in a fixed cell for the elastic constants, 5 runs (8 atoms, 14×14×14 k-mesh): from 19 s (1 step) to 2.7 min (5 steps) on 16 vCPUs (AMD EPYC), summing to 9.1 min.", "r²SCAN single point for the elastic constants (8 atoms, 14×14×14 k-mesh): 12 s on 16 vCPUs (AMD EPYC).", "Together these used 2.5 vCPU-hours."]}}